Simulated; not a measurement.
{"formula": "Sr2NpHfO6", "space_group": "C2/m", "property": "band gap", "method": {"name": "HSE06, without phonons or spin–orbit coupling", "program": "dft", "known_error": "We have no test on such magnets, and in our tests on four magnetic dioxides of actinides HSE06 missed the measured gap by 0.3 eV on average."}, "notes": ["Whether the gap is direct is judged in the zone of the magnetic cell, which is twice as large as the crystal's primitive cell and folds its bands.", "Spin–orbit coupling, which is left out, splits a partly filled f shell, and may change this gap markedly.", "The remaining notes are on the crystal's structure and ground state.", "A partly filled 5f shell has several states in r²SCAN, and a calculation can end in one that is up to 0.1 eV per atom above the lowest, with another gap and another ranking of the magnetic orders.", "The ground state's moments on neptunium are the spins alone, without the orbital moments that spin–orbit coupling brings. The real moments on neptunium, and their order, may be quite different, or they may vanish.", "r²SCAN puts the filled 5f levels of neptunium too high and the empty ones too low, so the real gap may be much wider than r²SCAN's, as it was by 1.5 to 2 eV in our tests of three dioxides.", "r²SCAN can choose the wrong magnetic order, or give one to a crystal that really has none."], "structure": {"cell": {"a": 10.208, "b": 5.951, "c": 5.966, "beta": 125.06}, "sites": [["Sr", "4i", 0.2483, 0, 0.7317], ["Np", "2a", 0, 0, 0], ["Hf", "2d", 0, 0.5, 0.5], ["O", "4i", 0.2596, 0, 0.1614], ["O", "8j", 0.0556, 0.2565, 0.3156]], "relaxed_in": "r²SCAN", "starting_structure": "a calculated one from the Open Quantum Materials Database"}, "values": {"band_gap_eV": 3.77, "gap_type": "direct", "least_direct_gap_eV": 3.77, "band_gap_with_spin_orbit_eV": null}, "ground_state": {"method": "r²SCAN", "program": "dft", "energy_above_hull_meV_per_atom": 27, "band_gap_eV": 1.78, "band_gap_with_spin_orbit_eV": 1.71, "magnetic_order": "antiferromagnetic"}, "notes_on_the_results": {"notes": ["HSE06 with spin–orbit coupling isn't set up here for magnets. The change that the coupling makes in r²SCAN would leave a gap of 3.70 eV, but what it does to this partly filled shell there needn't hold in HSE06.", "The remaining notes are on the crystal's structure and ground state.", "A run with spin–orbit coupling can settle in several states, so it was started both afresh and from the saved density of a run without the coupling. The start from the density gives the values with the coupling, since it ended 137 meV per Np atom below the fresh start, which had a gap of 1.42 eV. These starts can't rule out a still lower state. Each run that read the density was on the DFT code, and its time includes a repeat of the run that saved it."]}, "run_times": {"this_property": ["HSE06 single point with band energies, 2 runs (20 atoms, 24 k-points, bands at 3 k-points, spin-polarised): 7.8 to 8.3 min each on 16 vCPUs (Intel Xeon).", "PBEsol+U single point, 2 runs (20 atoms, 15 k-points, spin-polarised): 31 s to 3.4 min each on 4 vCPUs (Intel Xeon).", "PBEsol+U search for the lowest filling of the orbitals (20 atoms, 15 k-points, spin-polarised, light settings): 1.8 min on 4 vCPUs (Intel Xeon).", "Together these used 4.7 vCPU-hours."]}}